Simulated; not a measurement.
{"formula": "Fe15Pd", "space_group": "Pm-3m", "property": "Bader charges", "method": {"name": "r²SCAN, with Bader's analysis of the density", "program": "our DFT code", "known_error": "In our tests on over 100 crystals, our DFT code's and VASP's mean charges of an element differed by 0.01 e in the median, and by about 0.3 e at most, in perchlorates, where our DFT code's match a calculation with all the electrons."}, "notes": ["Sites are numbered by element in the order of the structure's list, and are given only where an element's atoms differ by 0.05 e or more.", "A Bader charge is not an oxidation state: in a salt it's usually smaller, and in an alloy it also counts how the atoms share the space.", "Our own script averages the atoms' charges, and gives any maximum of the density on a bond between two like atoms of a non-metal or metalloid to those atoms.", "Electrons between the atoms, as in an electride, count as an atom's unless the density has a maximum there.", "The remaining notes are on the crystal's structure and ground state.", "r²SCAN puts the magnetic metals Cr, Fe and Co too low in energy beside many of their compounds, so one that has been made can seem unstable, most of all where that element is among its competing phases.", "r²SCAN can give a metal moments that are too large, or that the real one lacks, and can choose the wrong order."], "structure": {"cell": {"a": 5.763}, "sites": [["Fe", "1a", 0, 0, 0], ["Fe", "3c", 0, 0.5, 0.5], ["Fe", "3d", 0.5, 0, 0], ["Fe", "8g", 0.2455, 0.2455, 0.2455], ["Pd", "1b", 0.5, 0.5, 0.5]], "relaxed_in": "r²SCAN", "starting_structure": "a calculated one, made by putting other elements into a structure from the Materials Project or the Crystallography Open Database and relaxing it with the learned potential PET-OMat"}, "values": {"mean_charges_e": {"Fe": 0.06, "Pd": -0.86}, "charges_of_unlike_sites_e": {"Fe1": -0.06, "Fe2": 0.05, "Fe3": -0.01, "Fe4": 0.1}, "mean_basin_volumes_Å3": {"Fe": 11.7, "Pd": 16.3}}, "ground_state": {"method": "r²SCAN", "program": "our DFT code", "energy_above_hull_meV_per_atom": 1, "magnetic_order": "ferromagnetic"}, "run_times": {"this_property": ["Our DFT code, r²SCAN single point with Bader charges (16 atoms, 1,024 k-points, spin-polarised): 53 s on 16 vCPUs (AMD EPYC)."]}}